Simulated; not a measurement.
{"series": "Reduction of W(VI) with 2 × fluoride, at a net charge of q, to W(V), with no proton", "what_changes": "the net charge q, by protons", "about": "These values are gathered from the members' own records, and the series may have further members that aren't given here. A pair of members is compared in the methods that have both. The methods disagree on it if two put it in opposite orders, each by more than any stated margin, and it's otherwise too close to tell if one is within that margin. Signs are counted likewise. A percentage is null where the mean size is within the margin. Agreement between methods doesn't show that they're right.", "quantities": [{"quantity": "standard potential against the hydrogen electrode, in V, with 12 outer waters", "methods_and_checks": ["Single points in def2-TZVPD and SMD water, with any CCSD(T) in a local approximation (DLPNO) and near its basis limit, on B3LYP-D4's structures and vibrations of the lowest forms that a learned potential proposed, at 25 °C. Any CCSD(T) has ωB97M-V's outer waters. All methods share their arrangements, which scatter by about 6 kJ/mol a solute, so small differences between members may be chance. Against 76 potentials that were measured, or follow from measured constants, ωB97M-V's values with 12 outer waters were 0.20 V off on average (34% of their mean size), with a mean error of +0.12. The other methods' average misses were: PBE0-D3(BJ) 0.19, r²SCAN-D4 0.31, CCSD(T) 0.08 (on 12). Between like-charged cases that differ only in the ion or the ligand, the 104 changes were off by 35% of their measured mean size, and 96% of the 83 of 0.2 V or more had the right sign. Within one oxidation state, the 46 changes were off by 14% of their measured mean size, and 100% of the 35 of 0.2 V or more had the right sign. The check of ωB97M-V, whose marks were 0.3 V, 50% and 85%, was passed."], "members": [{"member": "q = 0", "note": "[WO₂F₂(H₂O)₂] + e⁻ ⇌ [WOF₂(OH)₂]⁻ + H₂O.", "ωB97M-V": -0.66, "PBE0-D3(BJ)": -0.66, "r²SCAN-D4": -0.99}, {"member": "q = −1", "note": "[WO₂F₂(OH)(H₂O)]⁻ + e⁻ ⇌ [WOF₂(OH)₃]²⁻.", "ωB97M-V": -0.7, "PBE0-D3(BJ)": -0.79, "r²SCAN-D4": -1.04}, {"member": "q = −2", "note": "[WO₂F₂(OH)₂]²⁻ + e⁻ ⇌ [WO₂F₂(OH)₂]³⁻. Its record lists a doubt.", "ωB97M-V": -1.52, "PBE0-D3(BJ)": -1.49, "r²SCAN-D4": -1.71}], "agreement": {"margin": 0.05, "all methods": {"on_each_member's_sign": {"agree": 3, "disagree": 0}, "on_each_pair's_order": {"agree": 2, "disagree": 0, "too_close_to_tell": 1}}, "PBE0-D3(BJ) against ωB97M-V": {"on_each_member's_sign": {"agree": 3, "disagree": 0}, "on_each_pair's_order": {"agree": 2, "disagree": 0, "too_close_to_tell": 1}, "mean_difference": -0.02, "mean_absolute_difference_as_percent_of_the_mean_size": 4.2, "mean_absolute_difference_in_changes_between_members_as_percent_of_their_mean_size": 14.0}, "r²SCAN-D4 against ωB97M-V": {"on_each_member's_sign": {"agree": 3, "disagree": 0}, "on_each_pair's_order": {"agree": 2, "disagree": 0, "too_close_to_tell": 1}, "mean_difference": -0.287, "mean_absolute_difference_as_percent_of_the_mean_size": 29.9, "mean_absolute_difference_in_changes_between_members_as_percent_of_their_mean_size": 17.4}}}, {"quantity": "standard potential against the hydrogen electrode, in V, with no outer waters", "methods_and_checks": ["Single points in def2-TZVPD and SMD water, with any CCSD(T) in a local approximation (DLPNO) and near its basis limit, on B3LYP-D4's structures and vibrations of the lowest forms that a learned potential proposed, at 25 °C. Each species' form was chosen by ωB97M-V, allowing for outer waters, and so needn't be its lowest without them, or in another method. Against 76 potentials that were measured, or follow from measured constants, ωB97M-V's values with no outer waters were 0.47 V off on average (83% of their mean size), with a mean error of +0.43. The other methods' average misses were: PBE0-D3(BJ) 0.36, r²SCAN-D4 0.27, LC-ωPBE-D3(BJ) 0.44, CCSD(T) 0.29 (on 12). Between like-charged cases that differ only in the ion or the ligand, the 104 changes were off by 29% of their measured mean size, and 99% of the 83 of 0.2 V or more had the right sign. Within one oxidation state, the 46 changes were off by 18% of their measured mean size, and 100% of the 35 of 0.2 V or more had the right sign. The check of ωB97M-V, whose marks were 0.3 V, 50% and 85%, was missed."], "members": [{"member": "q = 0", "note": "[WO₂F₂(H₂O)₂] + e⁻ ⇌ [WOF₂(OH)₂]⁻ + H₂O.", "ωB97M-V": -0.32, "PBE0-D3(BJ)": -0.51, "r²SCAN-D4": -0.81, "LC-ωPBE-D3(BJ)": -0.37}, {"member": "q = −1", "note": "[WO₂F₂(OH)(H₂O)]⁻ + e⁻ ⇌ [WOF₂(OH)₃]²⁻.", "ωB97M-V": -1.01, "PBE0-D3(BJ)": -1.29, "r²SCAN-D4": -1.52, "LC-ωPBE-D3(BJ)": -1.08}, {"member": "q = −2", "note": "[WO₂F₂(OH)₂]²⁻ + e⁻ ⇌ [WO₂F₂(OH)₂]³⁻. Its record lists a doubt.", "ωB97M-V": -2.07, "PBE0-D3(BJ)": -2.34, "r²SCAN-D4": -2.55, "LC-ωPBE-D3(BJ)": -2.19}], "agreement": {"margin": 0.05, "all methods": {"on_each_member's_sign": {"agree": 3, "disagree": 0}, "on_each_pair's_order": {"agree": 3, "disagree": 0}}, "PBE0-D3(BJ) against ωB97M-V": {"on_each_member's_sign": {"agree": 3, "disagree": 0}, "on_each_pair's_order": {"agree": 3, "disagree": 0}, "mean_difference": -0.247, "mean_absolute_difference_as_percent_of_the_mean_size": 21.8, "mean_absolute_difference_in_changes_between_members_as_percent_of_their_mean_size": 5.1}, "r²SCAN-D4 against ωB97M-V": {"on_each_member's_sign": {"agree": 3, "disagree": 0}, "on_each_pair's_order": {"agree": 3, "disagree": 0}, "mean_difference": -0.493, "mean_absolute_difference_as_percent_of_the_mean_size": 43.5, "mean_absolute_difference_in_changes_between_members_as_percent_of_their_mean_size": 1.7}, "LC-ωPBE-D3(BJ) against ωB97M-V": {"on_each_member's_sign": {"agree": 3, "disagree": 0}, "on_each_pair's_order": {"agree": 3, "disagree": 0}, "mean_difference": -0.08, "mean_absolute_difference_as_percent_of_the_mean_size": 7.1, "mean_absolute_difference_in_changes_between_members_as_percent_of_their_mean_size": 4.0}}}]}